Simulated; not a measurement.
{"formula": "La3NSe3", "space_group": "Pnma", "property": "band gap under pressure", "method": {"name": "r²SCAN+rVV10, from cells of slightly less and more volume with the shape and atoms relaxed, at 0 K", "program": "dft", "known_error": "In our tests of r²SCAN on nine mostly stiff crystals without moments, the gap's dE/d ln V was on average 1.0 eV from the measured one and its dE/dP 7 meV per GPa, though a soft crystal's error per GPa can be many times that."}, "notes": ["The remaining notes are on the crystal's structure and ground state.", "The gap in r²SCAN+rVV10 is typically 20 to 30% too narrow, by our tests."], "caution": "The crystal's structure or ground state is in some doubt; see the notes after the results.", "structure": {"cell": {"a": 12.778, "b": 4.253, "c": 13.566}, "sites": [["La", "4c", 0.0322, 0.25, 0.1553], ["La", "4c", 0.0866, 0.25, 0.6288], ["La", "4c", 0.2204, 0.25, 0.8686], ["N", "4c", 0.0531, 0.25, 0.7966], ["Se", "4c", 0.0808, 0.25, 0.3924], ["Se", "4c", 0.2676, 0.25, 0.2001], ["Se", "4c", 0.3621, 0.25, 0.5039]], "relaxed_in": "r²SCAN+rVV10", "starting_structure": "a guess, made by putting other elements into another crystal's structure, and relaxing or resizing it with learned potentials"}, "values": {"gap_slope_with_pressure_meV_per_GPa": -82.3, "gap_slope_with_log_volume_eV": 3.88, "least_direct_gap_slope_with_log_volume_eV": 3.88, "hydrostatic_bulk_modulus_GPa": 47.1}, "ground_state": {"method": "r²SCAN+rVV10", "program": "dft", "energy_above_hull_meV_per_atom": 0, "band_gap_eV": 1.48, "magnetic_order": "none"}, "notes_on_the_results": {"notes": ["With 2% less and more volume (steps of 0.02 in ln V), and the shape and atoms relaxed, the pressure changes by +0.96 and −0.92 GPa, which is a bulk modulus of 47.1 GPa. Each 1% of volume changes a by 0.68%, b by 0.00% and c by 0.31%.", "The r²SCAN+rVV10 gap changes by −78 meV when squeezed and by +78 meV when stretched, so dE/d ln V is 3.88 eV and dE/dP is −82.3 meV per GPa.", "The gap stays direct, so the least direct gap has nearly the same slope.", "The remaining notes are on the crystal's structure and ground state.", "Learned potentials relaxed some other structures of this formula and put them higher, and DFT didn't calculate them, so one may still be lower."]}, "run_times": {"this_property": ["r²SCAN+rVV10 relaxation in a fixed cell, 8 runs (28 atoms, 48 k-points): from 39 s (3 steps) to 90 s (4 steps) on 16 vCPUs, summing to 7.7 min.", "r²SCAN+rVV10 single point with band energies, 3 runs (28 atoms, 12 k-points, bands at 14 k-points): 14 to 27 s each on 16 vCPUs (Intel Xeon), summing to 65 s.", "Together these used 2.3 vCPU-hours."]}}